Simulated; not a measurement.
{"formula": "CsHICl", "space_group": "Pm", "property": "Bader charges", "method": {"name": "r²SCAN+rVV10, with Bader's analysis of the density", "program": "our DFT code", "known_error": "In our tests on over 100 crystals, our DFT code's and VASP's mean charges of an element differed by 0.01 e in the median, and by about 0.3 e at most, in perchlorates, where our DFT code's match a calculation with all the electrons."}, "notes": ["A Bader charge is not an oxidation state: in a salt it's usually smaller, and in an alloy it also counts how the atoms share the space.", "Our own script averages the atoms' charges, and gives any maximum of the density on a bond between two like atoms of a non-metal or metalloid to those atoms.", "The values leave out spin–orbit coupling.", "The remaining notes are on the crystal's structure and ground state.", "The gap of a halide in r²SCAN+rVV10 is typically 25 to 35% too narrow, by our tests.", "With spin–orbit coupling a gap in r²SCAN+rVV10 is usually too narrow, so it needn't be nearer the real one than the gap without."], "values": {"mean_charges_e": {"Cs": 0.85, "H": 0.33, "I": -0.66, "Cl": -0.52}, "mean_basin_volumes_Å3": {"Cs": 39.6, "H": 3.9, "I": 57.2, "Cl": 35.5}}, "structure": {"cell": {"a": 5.959, "b": 4.872, "c": 5.432, "beta": 99.8}, "sites": [["Cs", "1a", 0, 0, 0], ["H", "1b", 0.227, 0.5, 0.6617], ["I", "1b", 0.5014, 0.5, 0.9782], ["Cl", "1b", 0.0204, 0.5, 0.4965]], "relaxed_in": "r²SCAN+rVV10", "starting_structure": "a calculated one from the Alexandria database"}, "ground_state": {"method": "r²SCAN+rVV10", "program": "our DFT code", "energy_above_hull_meV_per_atom": 49, "magnetic_order": "none"}, "notes_on_the_results": {"notes": ["The basins leave out 12% of the cell, where the density is under 0.001 electrons per bohr³."]}, "run_times": {"this_property": ["Our DFT code, r²SCAN+rVV10 single point with Bader charges (4 atoms, 240 k-points): 24 s on 4 vCPUs (Intel Xeon)."]}}